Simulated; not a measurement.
{"material": "In₀.₁₈₇₅Ga₀.₈₁₂₅N/Al₀.₀₆₂₅Ga₀.₉₃₇₅N on GaN(0001)", "family": "junctions of wurtzite nitrides and oxides", "design": {"substrate": "GaN", "face": "0001", "first": "In0.1875Ga0.8125N", "second": "Al0.0625Ga0.9375N"}, "junction": "In₀.₁₈₇₅Ga₀.₈₁₂₅N/Al₀.₀₆₂₅Ga₀.₉₃₇₅N on GaN(0001)", "substrate": "GaN", "face": "0001", "method": "VASP 6.6.1, with our DFT code for larger cells. Each layer is strained to the substrate's lattice and relaxed in r²SCAN+rVV10. Its band edges are HSE06's, plus the shift that spin–orbit coupling gives the valence edge in r²SCAN. In the first layer, the runs without and with the coupling were repeated with a tighter solver, and the shift is from those. A superlattice of the two, relaxed in r²SCAN, lines them up. An alloy's conduction edge is the centre of its lowest unfolded valley. For the first layer, our DFT code then relaxed the small cell and several random ones of 256 atoms in r²SCAN+rVV10, under the same strain, and calculated their levels in HSE06. The random cells' mean edges take the place of the small cell's. They are lined up with that cell by the mean potential at their atoms. The two programs' energies are matched at the small cell's highest filled and lowest empty levels, and our DFT code's unfolded weights are scaled to match VASP's in the small cell. The superlattice, the spin–orbit shift and the structures that are shown are the small cell's.", "check_against_measurements": {"summary": "Against ten measured wurtzite junctions, all with GaN or ZnO as one side, changes in the barrier for holes were worse than predicting none. That comes from ScAlN on GaN, which missed a second-hand value (Jin et al., 2020, as quoted by Lonergan et al., 2026) by 0.79 eV. Our DFT code gives the same barrier within 0.01, and the cause is unchecked. Scandium was left out of these rules after that was seen. The other nine missed by 0.07 on average, where their measured barriers average only 0.11 and none is over 0.25, so they miss the bar too. Of four barriers for electrons, two came out at about half the measured value, and one at over twice it. Larger barriers are unchecked, and the gaps weren't scored.", "properties": {"barrier for electrons": {"bar": "missed, with only four measured junctions against the six needed, which were 0.18 eV off on barriers that average 0.33", "least_change_taken_as_resolved": "0.35 eV"}, "barrier for holes": {"bar": "missed, with an error in a change of 0.25 eV, or 0.09 without one junction with scandium, where predicting no change has 0.17 and the bar is half of that", "least_change_taken_as_resolved": "0.35 eV"}}, "failed": {"barrier for holes, counting one junction with scandium, which was then left out of the family": "an error in a change of 0.25 eV, against a bar of 0.09 and 0.17 for predicting no change"}}, "limits": "The atoms are at rest and the interfaces abrupt. Each layer is taken as coherent and uniform, whether or not it could be grown so. This method's gaps are mostly too small, by up to about 0.3 eV in cubic III–V compounds, 0.5 in cubic II–VI ones and 0.9 in ZnO, so it can close a narrow gap that is really open. On this polar face the layers' polarisation gives them fields. The barriers are the steps at the interfaces, without those. In the first layer, the small cell lines indium up in a chain, which tends to lift and split its top valence levels. That is why the edges are from larger cells. The splitting and the structures that are shown, the superlattice's too, have the chain, and aren't the random alloy's. The random cells' standard errors are only from the scatter between them, and their edges aren't known to have converged with their size. The alloy of the second layer has only its small cell. An alloy's small cell can split its top valence bands without any strain, which lifts its valence edge. The small cell also mixes the valleys, so the conduction edge can lie 0.3 eV or more above the cell's lowest level, and is then uncertain by about 0.1. The line-up is the mean over two cuts of the alloy's cell, of which the first is shown. The check against measurements was made without the larger cells or the tighter solver, so it doesn't test those steps.", "definition": "A barrier is the step in energy that a carrier meets in passing from the first layer into the second, as the mean of the superlattice's two interfaces. For electrons it is the second layer's conduction edge less the first's, and for holes the first layer's valence edge less the second's.", "barriers_eV": {"HSE06": {"electrons": 0.574, "holes": 0.259}, "HSE06 with spin–orbit coupling": {"electrons": 0.574, "holes": 0.255}}, "alignment_as_calculated": "of type I, with both carriers in the first layer, though its smaller barrier is near enough to zero for the method's error to change the type", "fields_along_0001_in_the_superlattices_layers_MV_per_cm": [-2.0, 2.6], "first_layer": {"material": "In0.1875Ga0.8125N", "cell": "one special quasirandom structure of 32 atoms, and 6 random cells of 256 for its edges", "unstrained_a_by_Vegards_law_A": 3.25, "mean_strain_in_plane_percent": -2.09, "strain_along_growth_axis_percent": 1.33, "mean_tensile_stress_in_plane_GPa": -8.6, "mean_bond_lengths_A": {"Ga–N": 1.942, "In–N": 2.092}, "band_gap_eV": {"HSE06": 2.516, "HSE06 with spin–orbit coupling": 2.517}, "standard_errors_of_the_random_cells_mean_eV": {"valence_edge": 0.007, "conduction_edge": 0.005, "gap": 0.012}, "small_cells_HSE06_valleys_above_its_own_conduction_edge_eV": {"Γ": [0.0], "U": [2.42, 2.39, 2.42], "K": [3.28], "M": [3.66, 3.71, 3.66]}, "small_cells_r2SCAN_splitting_of_top_two_valence_bands_by_strain_and_its_low_symmetry_eV": 0.085, "small_cells_own_highest_level_above_the_valence_edge_eV": 0.098, "structure_before_relaxing": {"cell_A": [[6.364, 0.0, 0.0], [-3.182, 5.511, 0.0], [0.0, 0.0, 10.697]], "symbols": ["In", "N", "Ga", "N", "Ga", "N", "Ga", "N", "Ga", "N", "Ga", "N", "Ga", "N", "Ga", "N", "In", "N", "Ga", "N", "Ga", "N", "Ga", "N", "Ga", "N", "In", "N", "Ga", "N", "Ga", "N"], "positions_A": [[0.0, 1.837, 1.337], [0.0, 1.837, 3.343], [1.591, 0.919, 4.011], [1.591, 0.919, 0.669], [0.0, 1.837, 6.686], [0.0, 1.837, 8.691], [1.591, 0.919, 9.36], [1.591, 0.919, 6.017], [-1.591, 4.593, 1.337], [-1.591, 4.593, 3.343], [0.0, 3.674, 4.011], [0.0, 3.674, 0.669], [-1.591, 4.593, 6.686], [-1.591, 4.593, 8.691], [0.0, 3.674, 9.36], [0.0, 3.674, 6.017], [3.182, 1.837, 1.337], [3.182, 1.837, 3.343], [4.773, 0.919, 4.011], [4.773, 0.919, 0.669], [3.182, 1.837, 6.686], [3.182, 1.837, 8.691], [4.773, 0.919, 9.36], [4.773, 0.919, 6.017], [1.591, 4.593, 1.337], [1.591, 4.593, 3.343], [3.182, 3.674, 4.011], [3.182, 3.674, 0.669], [1.591, 4.593, 6.686], [1.591, 4.593, 8.691], [3.182, 3.674, 9.36], [3.182, 3.674, 6.017]]}, "structure_after_relaxing": {"cell_A": [[6.364, 0.0, 0.0], [-3.182, 5.511, 0.0], [0.0, 0.0, 10.703]], "symbols": ["In", "N", "Ga", "N", "Ga", "N", "Ga", "N", "Ga", "N", "Ga", "N", "Ga", "N", "Ga", "N", "In", "N", "Ga", "N", "Ga", "N", "Ga", "N", "Ga", "N", "In", "N", "Ga", "N", "Ga", "N"], "positions_A": [[0.0, 1.831, 1.398], [0.0, 1.836, 3.53], [1.601, 0.894, 4.103], [1.576, 0.82, 0.508], [0.0, 1.843, 6.684], [0.0, 1.848, 8.648], [1.583, 0.909, 9.303], [1.594, 0.901, 6.061], [-1.578, 4.608, 1.277], [-1.497, 4.659, 3.253], [-0.0, 3.713, 4.037], [0.0, 3.76, 0.583], [-1.575, 4.587, 6.746], [-1.583, 4.582, 8.679], [-0.0, 3.677, 9.344], [-0.0, 3.688, 6.012], [3.182, 1.819, 1.348], [3.182, 1.734, 3.46], [4.763, 0.894, 4.103], [4.788, 0.82, 0.508], [3.182, 1.821, 6.741], [3.182, 1.839, 8.692], [4.781, 0.909, 9.303], [4.77, 0.901, 6.061], [1.578, 4.608, 1.277], [1.497, 4.659, 3.253], [3.182, 3.716, 4.077], [3.182, 3.776, 0.601], [1.575, 4.587, 6.746], [1.583, 4.582, 8.679], [3.182, 3.687, 9.339], [3.182, 3.674, 6.189]]}}, "second_layer": {"material": "Al0.0625Ga0.9375N", "cell": "one special quasirandom structure of 32 atoms", "unstrained_a_by_Vegards_law_A": 3.177, "mean_strain_in_plane_percent": 0.16, "strain_along_growth_axis_percent": -0.05, "mean_tensile_stress_in_plane_GPa": 0.8, "mean_bond_lengths_A": {"Al–N": 1.897, "Ga–N": 1.948}, "band_gap_eV": {"HSE06": 3.349, "HSE06 with spin–orbit coupling": 3.346}, "HSE06_valleys_above_conduction_edge_eV": {"Γ": [0.0], "U": [2.1, 2.1, 2.1], "K": [2.98], "M": [3.01, 3.01, 3.01]}, "r2SCAN_splitting_of_top_two_valence_bands_by_strain_and_the_cells_low_symmetry_eV": 0.004, "structure_before_relaxing": {"cell_A": [[6.364, 0.0, 0.0], [-3.182, 5.511, 0.0], [0.0, 0.0, 10.326]], "symbols": ["Al", "N", "Ga", "N", "Ga", "N", "Ga", "N", "Ga", "N", "Ga", "N", "Ga", "N", "Ga", "N", "Ga", "N", "Ga", "N", "Ga", "N", "Ga", "N", "Ga", "N", "Ga", "N", "Ga", "N", "Ga", "N"], "positions_A": [[0.0, 1.837, 1.291], [0.0, 1.837, 3.227], [1.591, 0.919, 3.872], [1.591, 0.919, 0.645], [0.0, 1.837, 6.454], [0.0, 1.837, 8.39], [1.591, 0.919, 9.035], [1.591, 0.919, 5.809], [-1.591, 4.593, 1.291], [-1.591, 4.593, 3.227], [0.0, 3.674, 3.872], [0.0, 3.674, 0.645], [-1.591, 4.593, 6.454], [-1.591, 4.593, 8.39], [0.0, 3.674, 9.035], [0.0, 3.674, 5.809], [3.182, 1.837, 1.291], [3.182, 1.837, 3.227], [4.773, 0.919, 3.872], [4.773, 0.919, 0.645], [3.182, 1.837, 6.454], [3.182, 1.837, 8.39], [4.773, 0.919, 9.035], [4.773, 0.919, 5.809], [1.591, 4.593, 1.291], [1.591, 4.593, 3.227], [3.182, 3.674, 3.872], [3.182, 3.674, 0.645], [1.591, 4.593, 6.454], [1.591, 4.593, 8.39], [3.182, 3.674, 9.035], [3.182, 3.674, 5.809]]}, "structure_after_relaxing": {"cell_A": [[6.364, 0.0, 0.0], [-3.182, 5.511, 0.0], [0.0, 0.0, 10.33]], "symbols": ["Al", "N", "Ga", "N", "Ga", "N", "Ga", "N", "Ga", "N", "Ga", "N", "Ga", "N", "Ga", "N", "Ga", "N", "Ga", "N", "Ga", "N", "Ga", "N", "Ga", "N", "Ga", "N", "Ga", "N", "Ga", "N"], "positions_A": [[-0.0, 1.837, 1.282], [-0.0, 1.837, 3.179], [1.585, 0.922, 3.859], [1.556, 0.939, 0.671], [0.0, 1.837, 6.452], [-0.0, 1.837, 8.399], [1.588, 0.92, 9.043], [1.589, 0.92, 5.811], [-1.59, 4.594, 1.284], [-1.591, 4.593, 3.234], [-0.0, 3.667, 3.859], [0.0, 3.634, 0.671], [-1.589, 4.594, 6.45], [-1.588, 4.594, 8.404], [-0.0, 3.671, 9.043], [-0.0, 3.672, 5.811], [3.182, 1.836, 1.284], [3.182, 1.837, 3.234], [4.779, 0.922, 3.859], [4.808, 0.939, 0.671], [3.182, 1.835, 6.45], [3.182, 1.834, 8.404], [4.776, 0.92, 9.043], [4.775, 0.92, 5.811], [1.59, 4.594, 1.284], [1.591, 4.593, 3.234], [3.182, 3.674, 3.868], [3.182, 3.674, 0.65], [1.589, 4.594, 6.45], [1.588, 4.594, 8.404], [3.182, 3.674, 9.033], [3.182, 3.674, 5.82]]}}, "superlattice_before_relaxing": {"cell_A": [[6.364, 0.0, 0.0], [-3.182, 5.511, 0.0], [0.0, 0.0, 31.55]], "symbols": ["In", "N", "Ga", "N", "Ga", "N", "Ga", "N", "Ga", "N", "Ga", "N", "Ga", "N", "Ga", "N", "In", "N", "Ga", "N", "Ga", "N", "Ga", "N", "Ga", "N", "In", "N", "Ga", "N", "Ga", "N", "In", "N", "Ga", "N", "Ga", "N", "Ga", "N", "In", "N", "Ga", "N", "Ga", "N", "In", "N", "Al", "N", "Ga", "N", "Ga", "N", "Ga", "N", "Ga", "N", "Ga", "N", "Ga", "N", "Ga", "N", "Ga", "N", "Ga", "N", "Ga", "N", "Ga", "N", "Ga", "N", "Ga", "N", "Ga", "N", "Ga", "N", "Al", "N", "Ga", "N", "Ga", "N", "Ga", "N", "Ga", "N", "Ga", "N", "Ga", "N", "Ga", "N"], "positions_A": [[0.0, 1.831, 1.398], [0.0, 1.836, 3.53], [1.601, 0.894, 4.103], [1.576, 0.82, 0.508], [0.0, 1.843, 6.684], [0.0, 1.848, 8.648], [1.583, 0.909, 9.303], [1.594, 0.901, 6.061], [-1.578, 4.608, 1.277], [-1.497, 4.659, 3.253], [-0.0, 3.713, 4.037], [0.0, 3.76, 0.583], [-1.575, 4.587, 6.746], [-1.583, 4.582, 8.679], [-0.0, 3.677, 9.344], [0.0, 3.688, 6.012], [3.182, 1.819, 1.348], [3.182, 1.734, 3.46], [4.763, 0.894, 4.103], [4.788, 0.82, 0.508], [3.182, 1.821, 6.741], [3.182, 1.839, 8.692], [4.781, 0.909, 9.303], [4.77, 0.901, 6.061], [1.578, 4.608, 1.277], [1.497, 4.659, 3.253], [3.182, 3.716, 4.077], [3.182, 3.776, 0.601], [1.575, 4.587, 6.746], [1.583, 4.582, 8.679], [3.182, 3.687, 9.339], [3.182, 3.674, 6.189], [0.0, 1.831, 12.101], [0.0, 1.836, 14.233], [1.601, 0.894, 14.806], [1.576, 0.82, 11.211], [-1.578, 4.608, 11.979], [-1.497, 4.659, 13.956], [-0.0, 3.713, 14.74], [0.0, 3.76, 11.286], [3.182, 1.819, 12.05], [3.182, 1.734, 14.162], [4.763, 0.894, 14.806], [4.788, 0.82, 11.211], [1.578, 4.608, 11.979], [1.497, 4.659, 13.956], [3.182, 3.716, 14.78], [3.182, 3.776, 11.304], [-0.0, 1.837, 17.336], [-0.0, 1.837, 19.233], [1.585, 0.922, 19.913], [1.556, 0.939, 16.725], [0.0, 1.837, 22.506], [-0.0, 1.837, 24.453], [1.588, 0.92, 25.097], [1.589, 0.92, 21.865], [-1.59, 4.594, 17.338], [-1.591, 4.593, 19.288], [-0.0, 3.667, 19.913], [-0.0, 3.634, 16.725], [-1.589, 4.594, 22.504], [-1.588, 4.594, 24.458], [-0.0, 3.671, 25.097], [-0.0, 3.672, 21.865], [3.182, 1.836, 17.338], [3.182, 1.837, 19.288], [4.779, 0.922, 19.913], [4.808, 0.939, 16.725], [3.182, 1.835, 22.504], [3.182, 1.834, 24.458], [4.776, 0.92, 25.097], [4.775, 0.92, 21.865], [1.59, 4.594, 17.338], [1.591, 4.593, 19.288], [3.182, 3.674, 19.922], [3.182, 3.674, 16.704], [1.589, 4.594, 22.504], [1.588, 4.594, 24.458], [3.182, 3.674, 25.087], [3.182, 3.674, 21.874], [-0.0, 1.837, 27.666], [-0.0, 1.837, 29.563], [1.585, 0.922, 30.243], [1.556, 0.939, 27.055], [-1.59, 4.594, 27.669], [-1.591, 4.593, 29.619], [-0.0, 3.667, 30.243], [-0.0, 3.634, 27.055], [3.182, 1.836, 27.669], [3.182, 1.837, 29.619], [4.779, 0.922, 30.243], [4.808, 0.939, 27.055], [1.59, 4.594, 27.669], [1.591, 4.593, 29.619], [3.182, 3.674, 30.253], [3.182, 3.674, 27.034]]}, "superlattice_after_relaxing": {"cell_A": [[6.364, 0.0, 0.0], [-3.182, 5.511, 0.0], [0.0, 0.0, 31.55]], "symbols": ["In", "N", "Ga", "N", "Ga", "N", "Ga", "N", "Ga", "N", "Ga", "N", "Ga", "N", "Ga", "N", "In", "N", "Ga", "N", "Ga", "N", "Ga", "N", "Ga", "N", "In", "N", "Ga", "N", "Ga", "N", "In", "N", "Ga", "N", "Ga", "N", "Ga", "N", "In", "N", "Ga", "N", "Ga", "N", "In", "N", "Al", "N", "Ga", "N", "Ga", "N", "Ga", "N", "Ga", "N", "Ga", "N", "Ga", "N", "Ga", "N", "Ga", "N", "Ga", "N", "Ga", "N", "Ga", "N", "Ga", "N", "Ga", "N", "Ga", "N", "Ga", "N", "Al", "N", "Ga", "N", "Ga", "N", "Ga", "N", "Ga", "N", "Ga", "N", "Ga", "N", "Ga", "N"], "positions_A": [[-0.0, 1.837, 1.426], [0.0, 1.838, 3.557], [1.601, 0.896, 4.121], [1.575, 0.821, 0.55], [-0.0, 1.844, 6.691], [-0.0, 1.849, 8.652], [1.584, 0.909, 9.293], [1.593, 0.902, 6.077], [-1.575, 4.611, 1.312], [-1.495, 4.661, 3.285], [-0.0, 3.714, 4.059], [-0.0, 3.765, 0.617], [-1.576, 4.588, 6.749], [-1.583, 4.583, 8.68], [-0.0, 3.679, 9.333], [-0.0, 3.688, 6.03], [3.182, 1.819, 1.377], [3.182, 1.736, 3.488], [4.763, 0.896, 4.121], [4.789, 0.821, 0.55], [3.182, 1.822, 6.744], [3.182, 1.84, 8.695], [4.78, 0.909, 9.293], [4.77, 0.902, 6.077], [1.575, 4.611, 1.312], [1.495, 4.661, 3.285], [3.182, 3.718, 4.091], [3.182, 3.781, 0.657], [1.575, 4.588, 6.749], [1.583, 4.583, 8.68], [3.182, 3.688, 9.331], [3.182, 3.675, 6.202], [0.0, 1.835, 12.07], [0.0, 1.837, 14.195], [1.597, 0.895, 14.768], [1.578, 0.82, 11.2], [-1.576, 4.609, 11.961], [-1.493, 4.658, 13.935], [-0.0, 3.708, 14.712], [-0.0, 3.764, 11.272], [3.182, 1.82, 12.028], [3.182, 1.732, 14.14], [4.767, 0.895, 14.768], [4.786, 0.82, 11.2], [1.576, 4.609, 11.961], [1.493, 4.658, 13.935], [3.182, 3.716, 14.736], [3.182, 3.779, 11.296], [0.0, 1.836, 17.315], [0.0, 1.839, 19.216], [1.58, 0.923, 19.924], [1.558, 0.919, 16.723], [-0.0, 1.834, 22.514], [0.0, 1.835, 24.449], [1.59, 0.92, 25.094], [1.586, 0.92, 21.866], [-1.573, 4.592, 17.383], [-1.582, 4.592, 19.316], [0.0, 3.658, 19.936], [0.0, 3.644, 16.688], [-1.591, 4.593, 22.504], [-1.589, 4.596, 24.448], [0.0, 3.672, 25.085], [0.0, 3.667, 21.874], [3.182, 1.814, 17.365], [3.182, 1.826, 19.305], [4.784, 0.923, 19.924], [4.806, 0.919, 16.723], [3.182, 1.833, 22.503], [3.182, 1.832, 24.448], [4.774, 0.92, 25.094], [4.778, 0.92, 21.866], [1.573, 4.592, 17.383], [1.582, 4.592, 19.316], [3.182, 3.669, 19.927], [3.182, 3.674, 16.842], [1.591, 4.593, 22.504], [1.589, 4.596, 24.448], [3.182, 3.673, 25.074], [3.182, 3.672, 21.872], [-0.0, 1.843, 27.647], [0.0, 1.85, 29.534], [1.58, 0.913, 30.192], [1.557, 0.941, 27.042], [-1.591, 4.589, 27.643], [-1.593, 4.585, 29.578], [0.0, 3.681, 30.222], [-0.0, 3.634, 27.028], [3.182, 1.844, 27.661], [3.182, 1.852, 29.607], [4.784, 0.913, 30.192], [4.807, 0.941, 27.042], [1.59, 4.589, 27.643], [1.593, 4.585, 29.578], [3.182, 3.694, 30.249], [3.182, 3.674, 27.008]]}, "run_times": ["r²SCAN+rVV10 relaxation of the 32-atom cell in our DFT code (32 atoms): 26 s on 16 vCPUs (AMD EPYC).", "HSE06 levels of the 32-atom cell in our DFT code (32 atoms): 38 s on 16 vCPUs (AMD EPYC).", "r²SCAN+rVV10 relaxation of a random cell of 256 atoms in our DFT code, 6 runs (256 atoms): 182 to 248 s each on 32 vCPUs (AMD EPYC, Intel Xeon).", "HSE06 levels of a random cell of 256 atoms in our DFT code, 6 runs (256 atoms): 16 to 20 s each on one H200."]}